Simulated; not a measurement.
{"material": "amorphous Lu₀.₈Al₀.₂O₁.₅ on GaN", "family": "amorphous insulators on GaN and silicon carbide", "design": {"channel": "GaN", "host": "Lu", "guest": "Al", "share": 0.2, "nitrogen": 0}, "what": "one periodic stack of amorphous Lu₀.₈Al₀.₂O₁.₅ and GaN(0001), with two interfaces", "formula": "Al9Ga120Lu35H18N120O75", "method": "Quenched from the melt with the learned potential PET-MAD, and partly relaxed in r²SCAN with the channel's inner planes held. The barriers use this stack's line-up, HSE06 edges for the channel, and dielectric-dependent PBE0 edges for the vibrating glass. The channel is two mirrored halves, whose backs are capped with hydrogen and face each other across a gap.", "check_against_measurements": {"summary": "Barriers for holes were compared with 18 photoemission values from three groups, mostly of simple oxides on GaN. A change of insulator within one group's values was 0.63 eV off, against 1.03 eV for predicting no change, but among the metal oxides alone it was hardly better than predicting no change. Barriers for electrons failed the same check (1.6 eV off, no better than no change), and oxynitrides, the interface's own dipole and the other properties are unchecked.", "properties": {"barrier for holes": {"bar": "missed, with an error in a change of 0.63 eV, where 0.5 was allowed and predicting no change gives 1.03", "least_change_taken_as_resolved": "0.65 eV"}}, "failed": {"barrier for electrons": "an error in a change of 1.63 eV, against a bar of 0.50 and 1.60 for predicting no change"}}, "known_limit": "Against 12 measured cases on GaN and SiC, ten of this method's conduction edges were within about 0.8 eV, as often high as low. MgO's was about 3 eV too low, and that of an oxide of Al and Ti 1.5 eV too high. So a change in the barrier for electrons between insulators was no better than predicting none.", "caveats": ["By our own rule, a cell is partly crystallised if its cations' strongest Bragg peak is over half a perfect crystal's. Glassy ones have 0.15 to 0.4 of it, and some lie between.", "The hybrid's gaps of these glasses can miss those of real films by about 2 eV either way. Silica's is 9.9 eV against a measured 8.9 (Afanas'ev and Stesmans, 2000), and MgO's barriers on GaN are 2.3 eV for holes and 0.1 for electrons, against a measured 1.2 and 2.8 (Supardan and colleagues, 2019)."], "quench_ps": 13.8, "partly_crystallised": false, "strongest_bragg_peak_of_the_cations": 0.241, "barriers_ev": {"electrons": 1.379, "holes": 1.2}, "r2scan_gap_at_one_k_point_ev": 2.325, "largest_force_left_ev_angstrom": 0.108, "structure_from_learned_potential": {"lattice_angstrom": [[9.567, 5.524, 0.0], [-9.567, 5.524, 0.0], [0.0, 0.0, 44.997]], "sites_fractional": [["Ga", 0.9988, 0.497, 0.6227], ["Ga", 0.1658, 0.8309, 0.6225], ["Ga", 0.0013, 0.0001, 0.6216], ["Ga", 0.1714, 0.3361, 0.6256], ["Ga", 0.3355, 0.6679, 0.6207], ["Ga", 0.3282, 0.1589, 0.6203], ["Ga", 0.5032, 0.4993, 0.621], ["Ga", 0.6682, 0.8288, 0.6278], ["Ga", 0.4998, 0.9963, 0.6237], ["Ga", 0.6714, 0.332, 0.6223], ["Ga", 0.8354, 0.666, 0.6243], ["Ga", 0.8379, 0.1671, 0.6241], ["N", 0.1662, 0.6645, 0.6088], ["N", 0.3338, 0.9945, 0.6082], ["N", 0.1666, 0.1706, 0.6087], ["N", 0.335, 0.4989, 0.6088], ["N", 0.5065, 0.8333, 0.6096], ["N", 0.5003, 0.3296, 0.6092], ["N", 0.6695, 0.6674, 0.6097], ["N", 0.8303, 0.9966, 0.6103], ["N", 0.6689, 0.1631, 0.6096], ["N", 0.8337, 0.4998, 0.6086], ["N", 0.0004, 0.832, 0.6088], ["N", 0.004, 0.332, 0.6098], ["Ga", 0.1663, 0.6664, 0.5654], ["Ga", 0.3337, 0.9987, 0.5652], ["Ga", 0.1664, 0.168, 0.5654], ["Ga", 0.3328, 0.499, 0.5654], ["Ga", 0.5022, 0.8339, 0.5661], ["Ga", 0.5004, 0.3329, 0.5654], ["Ga", 0.6679, 0.6682, 0.5661], ["Ga", 0.8317, 0.999, 0.5665], ["Ga", 0.6672, 0.166, 0.566], ["Ga", 0.8334, 0.5004, 0.5656], ["Ga", 0.9997, 0.8327, 0.5656], ["Ga", 0.0006, 0.3328, 0.5661], ["N", 0.0, 0.5, 0.5516], ["N", 0.1667, 0.8333, 0.5516], ["N", 0.0, 0.0, 0.5516], ["N", 0.1667, 0.3333, 0.5516], ["N", 0.3333, 0.6667, 0.5516], ["N", 0.3333, 0.1667, 0.5516], ["N", 0.5, 0.5, 0.5516], ["N", 0.6667, 0.8333, 0.5516], ["N", 0.5, 0.0, 0.5516], ["N", 0.6667, 0.3333, 0.5516], ["N", 0.8333, 0.6667, 0.5516], ["N", 0.8333, 0.1667, 0.5516], ["Ga", 0.0, 0.5, 0.5081], ["Ga", 0.1667, 0.8333, 0.5081], ["Ga", 0.0, 0.0, 0.5081], ["Ga", 0.1667, 0.3333, 0.5081], ["Ga", 0.3333, 0.6667, 0.5081], ["Ga", 0.3333, 0.1667, 0.5081], ["Ga", 0.5, 0.5, 0.5081], ["Ga", 0.6667, 0.8333, 0.5081], ["Ga", 0.5, 0.0, 0.5081], ["Ga", 0.6667, 0.3333, 0.5081], ["Ga", 0.8333, 0.6667, 0.5081], ["Ga", 0.8333, 0.1667, 0.5081], ["N", 0.1667, 0.6667, 0.4939], ["N", 0.3333, 1.0, 0.4939], ["N", 0.1667, 0.1667, 0.4939], ["N", 0.3333, 0.5, 0.4939], ["N", 0.5, 0.8333, 0.4939], ["N", 0.5, 0.3333, 0.4939], ["N", 0.6667, 0.6667, 0.4939], ["N", 0.8333, 1.0, 0.4939], ["N", 0.6667, 0.1667, 0.4939], ["N", 0.8333, 0.5, 0.4939], ["N", 0.0, 0.8333, 0.4939], ["N", 1.0, 0.3333, 0.4939], ["Ga", 0.1667, 0.6667, 0.4504], ["Ga", 0.3333, 1.0, 0.4504], ["Ga", 0.1667, 0.1667, 0.4504], ["Ga", 0.3333, 0.5, 0.4504], ["Ga", 0.5, 0.8333, 0.4504], ["Ga", 0.5, 0.3333, 0.4504], ["Ga", 0.6667, 0.6667, 0.4504], ["Ga", 0.8333, 1.0, 0.4504], ["Ga", 0.6667, 0.1667, 0.4504], ["Ga", 0.8333, 0.5, 0.4504], ["Ga", 0.0, 0.8333, 0.4504], ["Ga", 1.0, 0.3333, 0.4504], ["N", 0.0, 0.5, 0.4362], ["N", 0.1667, 0.8333, 0.4362], ["N", 0.0, 0.0, 0.4362], ["N", 0.1667, 0.3333, 0.4362], ["N", 0.3333, 0.6667, 0.4362], ["N", 0.3333, 0.1667, 0.4362], ["N", 0.5, 0.5, 0.4362], ["N", 0.6667, 0.8333, 0.4362], ["N", 0.5, 0.0, 0.4362], ["N", 0.6667, 0.3333, 0.4362], ["N", 0.8333, 0.6667, 0.4362], ["N", 0.8333, 0.1667, 0.4362], ["Ga", 0.0, 0.5, 0.3927], ["Ga", 0.1667, 0.8333, 0.3927], ["Ga", 0.0, 0.0, 0.3927], ["Ga", 0.1667, 0.3333, 0.3927], ["Ga", 0.3333, 0.6667, 0.3927], ["Ga", 0.3333, 0.1667, 0.3927], ["Ga", 0.5, 0.5, 0.3927], ["Ga", 0.6667, 0.8333, 0.3927], ["Ga", 0.5, 0.0, 0.3927], ["Ga", 0.6667, 0.3333, 0.3927], ["Ga", 0.8333, 0.6667, 0.3927], ["Ga", 0.8333, 0.1667, 0.3927], ["N", 0.1667, 0.6667, 0.3784], ["N", 0.3333, 1.0, 0.3784], ["N", 0.1667, 0.1667, 0.3784], ["N", 0.3333, 0.5, 0.3784], ["N", 0.5, 0.8333, 0.3784], ["N", 0.5, 0.3333, 0.3784], ["N", 0.6667, 0.6667, 0.3784], ["N", 0.8333, 1.0, 0.3784], ["N", 0.6667, 0.1667, 0.3784], ["N", 0.8333, 0.5, 0.3784], ["N", 0.0, 0.8333, 0.3784], ["N", 1.0, 0.3333, 0.3784], ["H", 0.3333, 1.0, 0.3558], ["H", 0.1667, 0.1667, 0.3558], ["H", 0.3333, 0.5, 0.3558], ["H", 0.5, 0.8333, 0.3558], ["H", 0.6667, 0.6667, 0.3558], ["H", 0.6667, 0.1667, 0.3558], ["H", 0.8333, 0.5, 0.3558], ["H", 0.0, 0.8333, 0.3558], ["H", 1.0, 0.3333, 0.3558], ["Ga", 0.0, 0.5058, 0.0016], ["Ga", 0.1663, 0.841, 0.9983], ["Ga", 0.0027, 0.0111, 0.9996], ["Ga", 0.1681, 0.3432, 0.0043], ["Ga", 0.3338, 0.6708, 0.9997], ["Ga", 0.338, 0.1731, 0.003], ["Ga", 0.4996, 0.5009, 0.9995], ["Ga", 0.6682, 0.8354, 0.9995], ["Ga", 0.5041, 0.0056, 0.9996], ["Ga", 0.6648, 0.3315, 0.9987], ["Ga", 0.8336, 0.6744, 0.9995], ["Ga", 0.8319, 0.1689, 0.0021], ["N", 0.1663, 0.6738, 0.0136], ["N", 0.3343, 0.0009, 0.0138], ["N", 0.1691, 0.174, 0.0152], ["N", 0.3369, 0.5081, 0.0152], ["N", 0.502, 0.838, 0.0137], ["N", 0.5054, 0.3383, 0.0152], ["N", 0.6673, 0.6693, 0.0142], ["N", 0.8337, 0.0025, 0.0143], ["N", 0.6661, 0.1691, 0.0151], ["N", 0.8316, 0.5047, 0.0129], ["N", 0.001, 0.8407, 0.0132], ["N", 0.9977, 0.3388, 0.0159], ["Ga", 0.1671, 0.668, 0.0575], ["Ga", 0.3335, 0.9992, 0.0575], ["Ga", 0.1666, 0.1669, 0.0584], ["Ga", 0.3352, 0.502, 0.0582], ["Ga", 0.5007, 0.8341, 0.0572], ["Ga", 0.5017, 0.3348, 0.058], ["Ga", 0.6667, 0.6669, 0.0574], ["Ga", 0.8331, 0.9997, 0.0577], ["Ga", 0.6661, 0.167, 0.058], ["Ga", 0.8324, 0.5003, 0.0572], ["Ga", 0.0003, 0.8341, 0.0572], ["Ga", 0.9993, 0.3339, 0.0588], ["N", 0.0, 0.5, 0.0719], ["N", 0.1667, 0.8333, 0.0719], ["N", 0.0, 0.0, 0.0719], ["N", 0.1667, 0.3333, 0.0719], ["N", 0.3333, 0.6667, 0.0719], ["N", 0.3333, 0.1667, 0.0719], ["N", 0.5, 0.5, 0.0719], ["N", 0.6667, 0.8333, 0.0719], ["N", 0.5, 0.0, 0.0719], ["N", 0.6667, 0.3333, 0.0719], ["N", 0.8333, 0.6667, 0.0719], ["N", 0.8333, 0.1667, 0.0719], ["Ga", 0.0, 0.5, 0.1154], ["Ga", 0.1667, 0.8333, 0.1154], ["Ga", 0.0, 0.0, 0.1154], ["Ga", 0.1667, 0.3333, 0.1154], ["Ga", 0.3333, 0.6667, 0.1154], ["Ga", 0.3333, 0.1667, 0.1154], ["Ga", 0.5, 0.5, 0.1154], ["Ga", 0.6667, 0.8333, 0.1154], ["Ga", 0.5, 0.0, 0.1154], ["Ga", 0.6667, 0.3333, 0.1154], ["Ga", 0.8333, 0.6667, 0.1154], ["Ga", 0.8333, 0.1667, 0.1154], ["N", 0.1667, 0.6667, 0.1297], ["N", 0.3333, 1.0, 0.1297], ["N", 0.1667, 0.1667, 0.1297], ["N", 0.3333, 0.5, 0.1297], ["N", 0.5, 0.8333, 0.1297], ["N", 0.5, 0.3333, 0.1297], ["N", 0.6667, 0.6667, 0.1297], ["N", 0.8333, 1.0, 0.1297], ["N", 0.6667, 0.1667, 0.1297], ["N", 0.8333, 0.5, 0.1297], ["N", 0.0, 0.8333, 0.1297], ["N", 1.0, 0.3333, 0.1297], ["Ga", 0.1667, 0.6667, 0.1732], ["Ga", 0.3333, 1.0, 0.1732], ["Ga", 0.1667, 0.1667, 0.1732], ["Ga", 0.3333, 0.5, 0.1732], ["Ga", 0.5, 0.8333, 0.1732], ["Ga", 0.5, 0.3333, 0.1732], ["Ga", 0.6667, 0.6667, 0.1732], ["Ga", 0.8333, 1.0, 0.1732], ["Ga", 0.6667, 0.1667, 0.1732], ["Ga", 0.8333, 0.5, 0.1732], ["Ga", 0.0, 0.8333, 0.1732], ["Ga", 1.0, 0.3333, 0.1732], ["N", 0.0, 0.5, 0.1874], ["N", 0.1667, 0.8333, 0.1874], ["N", 0.0, 0.0, 0.1874], ["N", 0.1667, 0.3333, 0.1874], ["N", 0.3333, 0.6667, 0.1874], ["N", 0.3333, 0.1667, 0.1874], ["N", 0.5, 0.5, 0.1874], ["N", 0.6667, 0.8333, 0.1874], ["N", 0.5, 0.0, 0.1874], ["N", 0.6667, 0.3333, 0.1874], ["N", 0.8333, 0.6667, 0.1874], ["N", 0.8333, 0.1667, 0.1874], ["Ga", 0.0, 0.5, 0.2309], ["Ga", 0.1667, 0.8333, 0.2309], ["Ga", 0.0, 0.0, 0.2309], ["Ga", 0.1667, 0.3333, 0.2309], ["Ga", 0.3333, 0.6667, 0.2309], ["Ga", 0.3333, 0.1667, 0.2309], ["Ga", 0.5, 0.5, 0.2309], ["Ga", 0.6667, 0.8333, 0.2309], ["Ga", 0.5, 0.0, 0.2309], ["Ga", 0.6667, 0.3333, 0.2309], ["Ga", 0.8333, 0.6667, 0.2309], ["Ga", 0.8333, 0.1667, 0.2309], ["N", 0.1667, 0.6667, 0.2451], ["N", 0.3333, 1.0, 0.2451], ["N", 0.1667, 0.1667, 0.2451], ["N", 0.3333, 0.5, 0.2451], ["N", 0.5, 0.8333, 0.2451], ["N", 0.5, 0.3333, 0.2451], ["N", 0.6667, 0.6667, 0.2451], ["N", 0.8333, 1.0, 0.2451], ["N", 0.6667, 0.1667, 0.2451], ["N", 0.8333, 0.5, 0.2451], ["N", 0.0, 0.8333, 0.2451], ["N", 1.0, 0.3333, 0.2451], ["H", 0.3333, 1.0, 0.2678], ["H", 0.1667, 0.1667, 0.2678], ["H", 0.3333, 0.5, 0.2678], ["H", 0.5, 0.8333, 0.2678], ["H", 0.6667, 0.6667, 0.2678], ["H", 0.6667, 0.1667, 0.2678], ["H", 0.8333, 0.5, 0.2678], ["H", 0.0, 0.8333, 0.2678], ["H", 1.0, 0.3333, 0.2678], ["O", 0.3096, 0.1367, 0.6607], ["O", 0.4166, 0.2642, 0.772], ["O", 0.2892, 0.3575, 0.9028], ["O", 0.9728, 0.9501, 0.7213], ["O", 0.3491, 0.6693, 0.6617], ["O", 0.9702, 0.3107, 0.9114], ["O", 0.6605, 0.6683, 0.8437], ["O", 0.6806, 0.3173, 0.958], ["O", 0.1592, 0.8545, 0.9557], ["Lu", 0.6355, 0.6442, 0.9326], ["Al", 0.9789, 0.4483, 0.8886], ["O", 0.4948, 0.4955, 0.6632], ["Lu", 0.1572, 0.8818, 0.8136], ["O", 0.1842, 0.0594, 0.9082], ["O", 0.8501, 0.1913, 0.9617], ["Al", 0.0011, 0.3398, 0.949], ["O", 0.8382, 0.6604, 0.6651], ["Lu", 0.2627, 0.2018, 0.8691], ["Lu", 0.1523, 0.9962, 0.6894], ["O", 0.9846, 0.4856, 0.663], ["O", 0.2002, 0.3791, 0.6678], ["O", 0.2273, 0.6011, 0.8017], ["Al", 0.4944, 0.5146, 0.8461], ["Lu", 0.2376, 0.6494, 0.8475], ["Lu", 0.9622, 0.2525, 0.8287], ["O", 0.1542, 0.3588, 0.9635], ["O", 0.9968, 0.1984, 0.7251], ["O", 0.2823, 0.1041, 0.829], ["O", 0.7822, 0.3527, 0.8964], ["Lu", 0.8135, 0.4985, 0.9353], ["O", 0.5096, 0.1755, 0.8978], ["Lu", 0.2142, 0.7047, 0.7571], ["O", 0.1881, 0.5613, 0.8957], ["Lu", 0.9946, 0.6418, 0.6906], ["Lu", 0.9473, 0.7861, 0.7515], ["O", 0.7044, 0.0153, 0.7194], ["O", 0.3611, 0.5466, 0.8563], ["O", 0.5214, 0.0221, 0.9575], ["Lu", 0.5339, 0.9754, 0.8021], ["O", 0.8939, 0.3267, 0.7929], ["O", 0.4298, 0.5847, 0.7131], ["O", 0.1614, 0.8484, 0.723], ["Lu", 0.6598, 0.1453, 0.6898], ["O", 0.494, 0.4915, 0.9597], ["O", 0.0004, 0.4986, 0.9587], ["Lu", 0.326, 0.8119, 0.6891], ["O", 0.3455, 0.1806, 0.9626], ["O", 0.8275, 0.8115, 0.8972], ["O", 0.3443, 0.8649, 0.9098], ["Lu", 0.3596, 0.045, 0.9325], ["O", 0.8516, 0.1748, 0.6661], ["Al", 0.6269, 0.3502, 0.8796], ["O", 0.5692, 0.13, 0.8342], ["O", 0.4813, 0.6781, 0.7765], ["Lu", 0.8309, 0.6508, 0.868], ["O", 0.1475, 0.2536, 0.8386], ["Lu", 0.5059, 0.8402, 0.9344], ["Lu", 0.6583, 0.6465, 0.7893], ["Lu", 0.3623, 0.0633, 0.7507], ["O", 0.6579, 0.312, 0.663], ["O", 0.7153, 0.4836, 0.7854], ["O", 0.1431, 0.02, 0.7707], ["O", 0.1601, 0.8228, 0.6643], ["Lu", 0.573, 0.8099, 0.7386], ["O", 0.8392, 0.6852, 0.9568], ["Lu", 0.4626, 0.9848, 0.8691], ["O", 0.6627, 0.8235, 0.9586], ["O", 0.6999, 0.9604, 0.7789], ["O", 0.5116, 0.8488, 0.8425], ["O", 0.3282, 0.9076, 0.7847], ["Lu", 0.3701, 0.3878, 0.7384], ["O", 0.6393, 0.988, 0.8985], ["Lu", 0.5552, 0.2903, 0.8116], ["O", 0.2691, 0.8508, 0.848], ["Lu", 0.6866, 0.3734, 0.7428], ["O", 0.4926, 0.6737, 0.9056], ["O", 0.6875, 0.8183, 0.6697], ["O", 0.863, 0.8256, 0.7944], ["Lu", 0.0248, 0.3694, 0.6954], ["O", 0.8203, 0.3119, 0.7213], ["Al", 0.3383, 0.5353, 0.7931], ["O", 0.4903, 0.9809, 0.6649], ["Al", 0.3633, 0.5325, 0.6768], ["O", 0.989, 0.7066, 0.8374], ["Al", 0.8453, 0.9717, 0.7986], ["O", 0.0226, 0.0409, 0.9588], ["O", 0.563, 0.4355, 0.7183], ["Lu", 0.9088, 0.5187, 0.8109], ["O", 0.7307, 0.4377, 0.8451], ["Lu", 0.2141, 0.2314, 0.9407], ["O", 0.846, 0.5977, 0.7243], ["O", 0.0081, 0.0072, 0.6619], ["Al", 0.329, 0.5267, 0.895], ["Lu", 0.8258, 0.1762, 0.7558], ["O", 0.8296, 0.0242, 0.8352], ["O", 0.2365, 0.3864, 0.7714], ["Lu", 0.686, 0.8651, 0.8666], ["Lu", 0.9945, 0.8845, 0.9304], ["O", 0.5998, 0.1697, 0.7728], ["O", 0.6723, 0.5078, 0.9024], ["O", 0.4801, 0.3552, 0.8589], ["O", 0.4493, 0.4706, 0.8087], ["Lu", 0.4811, 0.2961, 0.681], ["O", 0.327, 0.6909, 0.9593], ["O", 0.9851, 0.1236, 0.7816], ["O", 0.7138, 0.727, 0.7423], ["O", 0.508, 0.1731, 0.7149], ["O", 0.98, 0.6133, 0.9023], ["Lu", 0.1725, 0.6889, 0.931], ["Lu", 0.2216, 0.2102, 0.7982], ["Lu", 0.6841, 0.6366, 0.6968], ["O", 0.0401, 0.6949, 0.7797], ["O", 0.0092, 0.4493, 0.8498], ["O", 0.4056, 0.8493, 0.7326], ["Lu", 0.7108, 0.175, 0.9259], ["Al", 0.0693, 0.1039, 0.7436], ["O", 0.1369, 0.583, 0.7153], ["Lu", 0.8553, 0.0053, 0.6902], ["O", 0.2399, 0.1795, 0.7225]]}, "structure_after_r2scan": {"lattice_angstrom": [[9.567, 5.524, 0.0], [-9.567, 5.524, 0.0], [0.0, 0.0, 44.997]], "sites_fractional": [["Ga", 0.9978, 0.4961, 0.6228], ["Ga", 0.1652, 0.8302, 0.6224], ["Ga", 0.0004, 0.9995, 0.6215], ["Ga", 0.1705, 0.3359, 0.6256], ["Ga", 0.335, 0.6672, 0.6208], ["Ga", 0.3278, 0.1586, 0.6204], ["Ga", 0.5024, 0.4988, 0.6214], ["Ga", 0.6675, 0.8275, 0.6276], ["Ga", 0.4991, 0.9954, 0.6238], ["Ga", 0.6696, 0.3309, 0.6228], ["Ga", 0.8344, 0.665, 0.6245], ["Ga", 0.8368, 0.1662, 0.6241], ["N", 0.1657, 0.6638, 0.6088], ["N", 0.3334, 0.9942, 0.6082], ["N", 0.1661, 0.17, 0.6086], ["N", 0.3347, 0.4985, 0.6088], ["N", 0.5057, 0.8323, 0.6096], ["N", 0.4994, 0.3294, 0.6092], ["N", 0.6686, 0.666, 0.6097], ["N", 0.8297, 0.9959, 0.6101], ["N", 0.6681, 0.1627, 0.6096], ["N", 0.8326, 0.4986, 0.6088], ["N", 0.9997, 0.8312, 0.6088], ["N", 0.0033, 0.3313, 0.6097], ["Ga", 0.1662, 0.6663, 0.5656], ["Ga", 0.3336, 0.9986, 0.5653], ["Ga", 0.1662, 0.168, 0.5656], ["Ga", 0.3328, 0.499, 0.5656], ["Ga", 0.5023, 0.834, 0.5663], ["Ga", 0.5004, 0.3331, 0.5657], ["Ga", 0.6677, 0.668, 0.5663], ["Ga", 0.8316, 0.999, 0.5666], ["Ga", 0.667, 0.1659, 0.5662], ["Ga", 0.8332, 0.5003, 0.5658], ["Ga", 0.9996, 0.8326, 0.5657], ["Ga", 0.0007, 0.3328, 0.5663], ["N", 0.0, 0.5, 0.5516], ["N", 0.1667, 0.8333, 0.5516], ["N", 0.0, 0.0, 0.5516], ["N", 0.1667, 0.3333, 0.5516], ["N", 0.3333, 0.6667, 0.5516], ["N", 0.3333, 0.1667, 0.5516], ["N", 0.5, 0.5, 0.5516], ["N", 0.6667, 0.8333, 0.5516], ["N", 0.5, 0.0, 0.5516], ["N", 0.6667, 0.3333, 0.5516], ["N", 0.8333, 0.6667, 0.5516], ["N", 0.8333, 0.1667, 0.5516], ["Ga", 0.0, 0.5, 0.5081], ["Ga", 0.1667, 0.8333, 0.5081], ["Ga", 0.0, 0.0, 0.5081], ["Ga", 0.1667, 0.3333, 0.5081], ["Ga", 0.3333, 0.6667, 0.5081], ["Ga", 0.3333, 0.1667, 0.5081], ["Ga", 0.5, 0.5, 0.5081], ["Ga", 0.6667, 0.8333, 0.5081], ["Ga", 0.5, 0.0, 0.5081], ["Ga", 0.6667, 0.3333, 0.5081], ["Ga", 0.8333, 0.6667, 0.5081], ["Ga", 0.8333, 0.1667, 0.5081], ["N", 0.1667, 0.6667, 0.4939], ["N", 0.3333, 1.0, 0.4939], ["N", 0.1667, 0.1667, 0.4939], ["N", 0.3333, 0.5, 0.4939], ["N", 0.5, 0.8333, 0.4939], ["N", 0.5, 0.3333, 0.4939], ["N", 0.6667, 0.6667, 0.4939], ["N", 0.8333, 1.0, 0.4939], ["N", 0.6667, 0.1667, 0.4939], ["N", 0.8333, 0.5, 0.4939], ["N", 0.0, 0.8333, 0.4939], ["N", 1.0, 0.3333, 0.4939], ["Ga", 0.1667, 0.6667, 0.4504], ["Ga", 0.3333, 1.0, 0.4504], ["Ga", 0.1667, 0.1667, 0.4504], ["Ga", 0.3333, 0.5, 0.4504], ["Ga", 0.5, 0.8333, 0.4504], ["Ga", 0.5, 0.3333, 0.4504], ["Ga", 0.6667, 0.6667, 0.4504], ["Ga", 0.8333, 1.0, 0.4504], ["Ga", 0.6667, 0.1667, 0.4504], ["Ga", 0.8333, 0.5, 0.4504], ["Ga", 0.0, 0.8333, 0.4504], ["Ga", 1.0, 0.3333, 0.4504], ["N", 0.0, 0.5, 0.4362], ["N", 0.1667, 0.8333, 0.4362], ["N", 0.0, 0.0, 0.4362], ["N", 0.1667, 0.3333, 0.4362], ["N", 0.3333, 0.6667, 0.4362], ["N", 0.3333, 0.1667, 0.4362], ["N", 0.5, 0.5, 0.4362], ["N", 0.6667, 0.8333, 0.4362], ["N", 0.5, 0.0, 0.4362], ["N", 0.6667, 0.3333, 0.4362], ["N", 0.8333, 0.6667, 0.4362], ["N", 0.8333, 0.1667, 0.4362], ["Ga", 0.0, 0.5, 0.3927], ["Ga", 0.1667, 0.8333, 0.3927], ["Ga", 0.0, 0.0, 0.3927], ["Ga", 0.1667, 0.3333, 0.3927], ["Ga", 0.3333, 0.6667, 0.3927], ["Ga", 0.3333, 0.1667, 0.3927], ["Ga", 0.5, 0.5, 0.3927], ["Ga", 0.6667, 0.8333, 0.3927], ["Ga", 0.5, 0.0, 0.3927], ["Ga", 0.6667, 0.3333, 0.3927], ["Ga", 0.8333, 0.6667, 0.3927], ["Ga", 0.8333, 0.1667, 0.3927], ["N", 0.1667, 0.6667, 0.3784], ["N", 0.3333, 1.0, 0.3784], ["N", 0.1667, 0.1667, 0.3784], ["N", 0.3333, 0.5, 0.3784], ["N", 0.5, 0.8333, 0.3784], ["N", 0.5, 0.3333, 0.3784], ["N", 0.6667, 0.6667, 0.3784], ["N", 0.8333, 1.0, 0.3784], ["N", 0.6667, 0.1667, 0.3784], ["N", 0.8333, 0.5, 0.3784], ["N", 0.0, 0.8333, 0.3784], ["N", 1.0, 0.3333, 0.3784], ["H", 0.3333, 1.0, 0.3558], ["H", 0.1667, 0.1667, 0.3558], ["H", 0.3333, 0.5, 0.3558], ["H", 0.5, 0.8333, 0.3558], ["H", 0.6667, 0.6667, 0.3558], ["H", 0.6667, 0.1667, 0.3558], ["H", 0.8333, 0.5, 0.3558], ["H", 0.0, 0.8333, 0.3558], ["H", 1.0, 0.3333, 0.3558], ["Ga", 0.9991, 0.5025, 0.0015], ["Ga", 0.1641, 0.838, 0.998], ["Ga", 0.0036, 0.0121, 0.9995], ["Ga", 0.1661, 0.3401, 0.0045], ["Ga", 0.3325, 0.6691, 0.9995], ["Ga", 0.3373, 0.1687, 0.0033], ["Ga", 0.4942, 0.4952, 0.9993], ["Ga", 0.6662, 0.8317, 0.9993], ["Ga", 0.5027, 0.0033, 0.9992], ["Ga", 0.6641, 0.3297, 0.9989], ["Ga", 0.832, 0.672, 0.9994], ["Ga", 0.8298, 0.1656, 0.0024], ["N", 0.1649, 0.6714, 0.0135], ["N", 0.3327, 0.9969, 0.014], ["N", 0.1702, 0.1731, 0.0156], ["N", 0.335, 0.5061, 0.0152], ["N", 0.5009, 0.8358, 0.0136], ["N", 0.5041, 0.3361, 0.0152], ["N", 0.6634, 0.6641, 0.0138], ["N", 0.832, 0.9991, 0.0143], ["N", 0.6643, 0.1667, 0.0152], ["N", 0.8316, 0.5032, 0.0131], ["N", 0.9996, 0.8395, 0.013], ["N", 0.9963, 0.3359, 0.0161], ["Ga", 0.1669, 0.6679, 0.0572], ["Ga", 0.3333, 0.9984, 0.0575], ["Ga", 0.1667, 0.1668, 0.0585], ["Ga", 0.3349, 0.5019, 0.0581], ["Ga", 0.5005, 0.8341, 0.0571], ["Ga", 0.5016, 0.3347, 0.0579], ["Ga", 0.666, 0.6661, 0.0572], ["Ga", 0.8329, 0.9991, 0.0576], ["Ga", 0.6656, 0.1666, 0.058], ["Ga", 0.8324, 0.5003, 0.0571], ["Ga", 0.0002, 0.8341, 0.0569], ["Ga", 0.9991, 0.3337, 0.0588], ["N", 0.0, 0.5, 0.0719], ["N", 0.1667, 0.8333, 0.0719], ["N", 0.0, 0.0, 0.0719], ["N", 0.1667, 0.3333, 0.0719], ["N", 0.3333, 0.6667, 0.0719], ["N", 0.3333, 0.1667, 0.0719], ["N", 0.5, 0.5, 0.0719], ["N", 0.6667, 0.8333, 0.0719], ["N", 0.5, 0.0, 0.0719], ["N", 0.6667, 0.3333, 0.0719], ["N", 0.8333, 0.6667, 0.0719], ["N", 0.8333, 0.1667, 0.0719], ["Ga", 0.0, 0.5, 0.1154], ["Ga", 0.1667, 0.8333, 0.1154], ["Ga", 0.0, 0.0, 0.1154], ["Ga", 0.1667, 0.3333, 0.1154], ["Ga", 0.3333, 0.6667, 0.1154], ["Ga", 0.3333, 0.1667, 0.1154], ["Ga", 0.5, 0.5, 0.1154], ["Ga", 0.6667, 0.8333, 0.1154], ["Ga", 0.5, 0.0, 0.1154], ["Ga", 0.6667, 0.3333, 0.1154], ["Ga", 0.8333, 0.6667, 0.1154], ["Ga", 0.8333, 0.1667, 0.1154], ["N", 0.1667, 0.6667, 0.1297], ["N", 0.3333, 1.0, 0.1297], ["N", 0.1667, 0.1667, 0.1297], ["N", 0.3333, 0.5, 0.1297], ["N", 0.5, 0.8333, 0.1297], ["N", 0.5, 0.3333, 0.1297], ["N", 0.6667, 0.6667, 0.1297], ["N", 0.8333, 1.0, 0.1297], ["N", 0.6667, 0.1667, 0.1297], ["N", 0.8333, 0.5, 0.1297], ["N", 0.0, 0.8333, 0.1297], ["N", 1.0, 0.3333, 0.1297], ["Ga", 0.1667, 0.6667, 0.1732], ["Ga", 0.3333, 1.0, 0.1732], ["Ga", 0.1667, 0.1667, 0.1732], ["Ga", 0.3333, 0.5, 0.1732], ["Ga", 0.5, 0.8333, 0.1732], ["Ga", 0.5, 0.3333, 0.1732], ["Ga", 0.6667, 0.6667, 0.1732], ["Ga", 0.8333, 1.0, 0.1732], ["Ga", 0.6667, 0.1667, 0.1732], ["Ga", 0.8333, 0.5, 0.1732], ["Ga", 0.0, 0.8333, 0.1732], ["Ga", 1.0, 0.3333, 0.1732], ["N", 0.0, 0.5, 0.1874], ["N", 0.1667, 0.8333, 0.1874], ["N", 0.0, 0.0, 0.1874], ["N", 0.1667, 0.3333, 0.1874], ["N", 0.3333, 0.6667, 0.1874], ["N", 0.3333, 0.1667, 0.1874], ["N", 0.5, 0.5, 0.1874], ["N", 0.6667, 0.8333, 0.1874], ["N", 0.5, 0.0, 0.1874], ["N", 0.6667, 0.3333, 0.1874], ["N", 0.8333, 0.6667, 0.1874], ["N", 0.8333, 0.1667, 0.1874], ["Ga", 0.0, 0.5, 0.2309], ["Ga", 0.1667, 0.8333, 0.2309], ["Ga", 0.0, 0.0, 0.2309], ["Ga", 0.1667, 0.3333, 0.2309], ["Ga", 0.3333, 0.6667, 0.2309], ["Ga", 0.3333, 0.1667, 0.2309], ["Ga", 0.5, 0.5, 0.2309], ["Ga", 0.6667, 0.8333, 0.2309], ["Ga", 0.5, 0.0, 0.2309], ["Ga", 0.6667, 0.3333, 0.2309], ["Ga", 0.8333, 0.6667, 0.2309], ["Ga", 0.8333, 0.1667, 0.2309], ["N", 0.1667, 0.6667, 0.2451], ["N", 0.3333, 1.0, 0.2451], ["N", 0.1667, 0.1667, 0.2451], ["N", 0.3333, 0.5, 0.2451], ["N", 0.5, 0.8333, 0.2451], ["N", 0.5, 0.3333, 0.2451], ["N", 0.6667, 0.6667, 0.2451], ["N", 0.8333, 1.0, 0.2451], ["N", 0.6667, 0.1667, 0.2451], ["N", 0.8333, 0.5, 0.2451], ["N", 0.0, 0.8333, 0.2451], ["N", 1.0, 0.3333, 0.2451], ["H", 0.3333, 1.0, 0.2678], ["H", 0.1667, 0.1667, 0.2678], ["H", 0.3333, 0.5, 0.2678], ["H", 0.5, 0.8333, 0.2678], ["H", 0.6667, 0.6667, 0.2678], ["H", 0.6667, 0.1667, 0.2678], ["H", 0.8333, 0.5, 0.2678], ["H", 0.0, 0.8333, 0.2678], ["H", 1.0, 0.3333, 0.2678], ["O", 0.3069, 0.136, 0.6606], ["O", 0.4093, 0.2579, 0.7726], ["O", 0.2967, 0.366, 0.9008], ["O", 0.9694, 0.9476, 0.7208], ["O", 0.3472, 0.6675, 0.6618], ["O", 0.9653, 0.3031, 0.9118], ["O", 0.6656, 0.668, 0.8449], ["O", 0.6796, 0.3178, 0.9585], ["O", 0.1529, 0.8463, 0.9553], ["Lu", 0.6222, 0.6273, 0.9327], ["Al", 0.9674, 0.4338, 0.8887], ["O", 0.4926, 0.4951, 0.6636], ["Lu", 0.1574, 0.8782, 0.8133], ["O", 0.1878, 0.0653, 0.9092], ["O", 0.8458, 0.1863, 0.9622], ["Al", 0.9985, 0.3308, 0.9491], ["O", 0.8352, 0.6577, 0.6651], ["Lu", 0.2582, 0.1985, 0.869], ["Lu", 0.1491, 0.9949, 0.6892], ["O", 0.9829, 0.484, 0.6629], ["O", 0.1975, 0.3787, 0.6676], ["O", 0.2169, 0.5962, 0.8027], ["Al", 0.4983, 0.5152, 0.8467], ["Lu", 0.2016, 0.642, 0.8476], ["Lu", 0.9658, 0.2507, 0.8276], ["O", 0.1526, 0.354, 0.9637], ["O", 0.9934, 0.1956, 0.725], ["O", 0.2629, 0.0917, 0.8299], ["O", 0.7759, 0.3444, 0.8961], ["Lu", 0.816, 0.4979, 0.9358], ["O", 0.5086, 0.1716, 0.8983], ["Lu", 0.2108, 0.6967, 0.7579], ["O", 0.184, 0.5556, 0.8942], ["Lu", 0.9929, 0.6407, 0.6909], ["Lu", 0.9459, 0.7848, 0.7517], ["O", 0.6988, 0.0098, 0.7198], ["O", 0.3609, 0.5542, 0.8518], ["O", 0.5185, 0.0156, 0.9574], ["Lu", 0.529, 0.9765, 0.8029], ["O", 0.893, 0.3245, 0.792], ["O", 0.4261, 0.583, 0.7138], ["O", 0.1574, 0.844, 0.7221], ["Lu", 0.6556, 0.142, 0.6902], ["O", 0.4675, 0.4689, 0.9589], ["O", 0.9995, 0.492, 0.9588], ["Lu", 0.3235, 0.8096, 0.6895], ["O", 0.3493, 0.1695, 0.9633], ["O", 0.8379, 0.8106, 0.897], ["O", 0.3407, 0.8566, 0.9089], ["Lu", 0.3543, 0.0372, 0.9313], ["O", 0.8473, 0.1718, 0.6659], ["Al", 0.6241, 0.3455, 0.8793], ["O", 0.562, 0.1342, 0.8347], ["O", 0.4761, 0.6751, 0.7794], ["Lu", 0.8385, 0.648, 0.8685], ["O", 0.1546, 0.2641, 0.8384], ["Lu", 0.5045, 0.8347, 0.9338], ["Lu", 0.6576, 0.6459, 0.7902], ["Lu", 0.3596, 0.0602, 0.7506], ["O", 0.6494, 0.3071, 0.6631], ["O", 0.7158, 0.4831, 0.7851], ["O", 0.1392, 0.0147, 0.7693], ["O", 0.1584, 0.8217, 0.6639], ["Lu", 0.569, 0.8073, 0.741], ["O", 0.8306, 0.6791, 0.957], ["Lu", 0.4727, 0.9829, 0.8693], ["O", 0.6538, 0.8084, 0.9587], ["O", 0.7, 0.9594, 0.7804], ["O", 0.5462, 0.8731, 0.8421], ["O", 0.3236, 0.9038, 0.7837], ["Lu", 0.3665, 0.39, 0.7407], ["O", 0.6438, 0.9853, 0.8999], ["Lu", 0.5533, 0.2942, 0.8111], ["O", 0.2907, 0.8568, 0.8443], ["Lu", 0.6854, 0.3721, 0.7428], ["O", 0.4925, 0.6688, 0.9041], ["O", 0.6858, 0.8153, 0.6692], ["O", 0.8658, 0.8225, 0.7957], ["Lu", 0.0199, 0.3664, 0.6957], ["O", 0.8174, 0.3082, 0.7211], ["Al", 0.3368, 0.5342, 0.7988], ["O", 0.4879, 0.9777, 0.6647], ["Al", 0.3602, 0.5311, 0.6776], ["O", 0.0117, 0.6921, 0.8399], ["Al", 0.8471, 0.969, 0.7994], ["O", 0.0311, 0.051, 0.9596], ["O", 0.5583, 0.4341, 0.7196], ["Lu", 0.9038, 0.5105, 0.8098], ["O", 0.7298, 0.44, 0.8449], ["Lu", 0.25, 0.2607, 0.9414], ["O", 0.8417, 0.5957, 0.724], ["O", 0.0049, 0.0057, 0.6617], ["Al", 0.3286, 0.5306, 0.8909], ["Lu", 0.8215, 0.1712, 0.7561], ["O", 0.8487, 0.0254, 0.8362], ["O", 0.2385, 0.3887, 0.7751], ["Lu", 0.7025, 0.8707, 0.8675], ["Lu", 0.9981, 0.8938, 0.9313], ["O", 0.5987, 0.1691, 0.7729], ["O", 0.6732, 0.5051, 0.9024], ["O", 0.4771, 0.3514, 0.8593], ["O", 0.4595, 0.4679, 0.8093], ["Lu", 0.4746, 0.294, 0.6823], ["O", 0.3246, 0.6855, 0.9592], ["O", 0.9839, 0.1205, 0.7812], ["O", 0.7109, 0.7256, 0.7433], ["O", 0.5051, 0.17, 0.715], ["O", 0.9774, 0.6015, 0.902], ["Lu", 0.1699, 0.6812, 0.9306], ["Lu", 0.2142, 0.202, 0.7981], ["Lu", 0.6816, 0.6345, 0.6977], ["O", 0.0354, 0.6908, 0.7796], ["O", 0.9928, 0.4331, 0.8501], ["O", 0.4007, 0.8424, 0.7329], ["Lu", 0.7068, 0.1712, 0.9266], ["Al", 0.0672, 0.1013, 0.7429], ["O", 0.1336, 0.5779, 0.7153], ["Lu", 0.8499, 0.0013, 0.6901], ["O", 0.2388, 0.1831, 0.7222]]}, "definitions": "The barrier for holes is the channel's valence edge less the insulator's, and that for electrons is the insulator's conduction edge less the channel's. By our own rule, the glass's valence edge passes over one filled level for every 20 anions, which in oxides usually puts it 0.2 to 0.7 eV under the highest, and with nitrogen can put it further. Its conduction edge passes over up to as many empty levels that are spread over fewer than ten atoms.", "run_times": ["r²SCAN and HSE06 on the channel's crystal (4 atoms): 11 s on 16 vCPUs (Intel Xeon).", "melt, quench and vibrations of the glass with PET-MAD, 6 runs (100 atoms): 1,781 to 4,640 s each on 4 vCPUs (AMD EPYC).", "r²SCAN relaxation of the glass in the DFT code, 6 runs (100 atoms): 194 to 373 s each on 16 vCPUs (Intel Xeon).", "levels of the glass in the DFT code, once with HSE06 and twice with dielectric-dependent PBE0, 6 runs (100 atoms): 398 to 687 s each on 16 vCPUs (AMD EPYC, Intel Xeon).", "melt and quench of the insulator on the channel with PET-MAD, 10 runs (287 atoms): 598 to 5,746 s each on 16 vCPUs (AMD EPYC, Intel Xeon).", "r²SCAN relaxation of the stack in the DFT code, 10 runs (377 atoms): 467 to 1,659 s each on 16 vCPUs (AMD EPYC, Intel Xeon)."]}